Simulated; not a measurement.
{"formula": "Ge(SeO3)2", "space_group": "P2_1/c", "property": "band gap", "method": {"name": "HSE06, without phonons or spin–orbit coupling, but for the values that name the coupling", "program": "dft"}, "notes": ["HSE06's band edges were sought on its k-mesh, at points where the ground state's bands lie at or near their edges, and where its own levels pointed to a narrower gap. So a place that symmetry doesn't fix is usually taken from those bands, and is only rough.", "Coordinates of k are in the reciprocal axes of the conventional cell."], "structure": {"cell": {"a": 5.067, "b": 6.88, "c": 8.831, "beta": 124.12}, "sites": [["Ge", "2a", 0, 0, 0], ["Se", "4e", 0.3103, 0.1727, 0.7964], ["O", "4e", 0.1951, 0.0891, 0.242], ["O", "4e", 0.2883, 0.7127, 0.5873], ["O", "4e", 0.284, 0.1605, 0.9829]], "relaxed_in": "r²SCAN", "starting_structure": "a calculated one from the Materials Project"}, "values": {"band_gap_eV": 5.83, "gap_type": "indirect, but nearly direct", "valence_top_at": "near k = (0, 0.25, 0)", "conduction_bottom_at": "Γ", "least_direct_gap_eV": 5.86, "least_direct_gap_at": "Γ", "band_gap_with_spin_orbit_eV": 5.82}, "measured": ["Measured: band gap 5.27 eV (powder, optical diffuse reflectance)."], "ground_state": {"method": "r²SCAN", "program": "dft", "energy_above_hull_meV_per_atom": 0, "band_gap_eV": 4.74, "magnetic_order": "none"}, "notes_on_the_results": {"notes": ["At their nearest, the two edges' k-points lie 0.23 Å⁻¹ apart.", "The gap with spin–orbit coupling is HSE06's, less the 0.01 eV that the coupling takes from the gap in r²SCAN on this structure."], "on_the_method": {"known_error": "In our tests on crystals other than halides to which it gave 4 to 6 eV, HSE06 missed 14 measured band gaps by 0.4 eV on average, nearly always too narrow, and 28 edges of absorption by as much, either way."}}, "run_times": {"this_property": ["HSE06 single point with band energies (18 atoms, 24 k-points, bands at 5 k-points): 49 s on 16 vCPUs (AMD EPYC).", "r²SCAN+SOC single point with band energies (18 atoms, 40 k-points, with a search for the band edges): 3.5 min on 16 vCPUs (AMD EPYC).", "Together these used 69 vCPU-minutes.", "Of these, the runs added for a study of the band edges with spin–orbit coupling used 55 vCPU-minutes."]}}